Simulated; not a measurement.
{"formula": "BiMn2GaS6", "space_group": "P2_1/m", "property": "magnetic moments under pressure", "method": {"name": "r²SCAN, from cells of slightly less and more volume with the shape and atoms relaxed, at 0 K", "program": "dft", "known_error": "In our tests of r²SCAN on three strongly magnetic metals, the net moment's fall with pressure was within 12% of the measured one in two of them, but three times too small in YFe₂, and in 29 crystals whose d ln m/d ln V was 1 or more, another meta-GGA found no magnetic order in half, and typically differed by a factor of two in the rest."}, "notes": ["The values leave out spin–orbit coupling.", "The remaining notes are on the crystal's structure and ground state.", "Without a U, r²SCAN can turn an insulating sulfide or selenide with moments into a metal, as r²SCAN did GaV₄S₈ in our tests, though most such metals had no gap in HSE06 either.", "r²SCAN can give a metal moments that are too large, or that the real one lacks, and can choose the wrong order."], "caution": "Some of these results are doubtful; see the notes after them.", "values": {"log_moment_slope_with_log_volume": 0.2, "hydrostatic_bulk_modulus_GPa": null}, "structure": {"cell": {"a": 11.08, "b": 3.717, "c": 11.636, "beta": 115.9}, "sites": [["Bi", "2e", 0.0796, 0.25, 0.3716], ["Mn", "2e", 0.2455, 0.25, 0.77], ["Mn", "2e", 0.4605, 0.25, 0.3652], ["Ga", "2e", 0.6415, 0.25, 0.8948], ["S", "2e", 0.0393, 0.25, 0.8014], ["S", "2e", 0.2677, 0.25, 0.1585], ["S", "2e", 0.4395, 0.25, 0.7125], ["S", "2e", 0.6378, 0.25, 0.5664], ["S", "2e", 0.6451, 0.25, 0.0872], ["S", "2e", 0.8566, 0.25, 0.3963]], "relaxed_in": "r²SCAN", "starting_structure": "a calculated one from the Open Quantum Materials Database"}, "ground_state": {"method": "r²SCAN", "program": "dft", "energy_above_hull_meV_per_atom": 42, "magnetic_order": "antiferromagnetic"}, "notes_on_the_results": {"notes": ["With 2% less and more volume (steps of 0.02 in ln V), and the shape and atoms relaxed, in the same magnetic order, the pressure changes by +0.71 and −0.61 GPa, which is a bulk modulus of 33.1 GPa. Each 1% of volume changes a by 0.61%, b by 0.11% and c by 0.28%, and the angles too. Since layers, chains and molecules are too easily squeezed without dispersion forces, that modulus can't be trusted, and nor can a slope per GPa, so neither counts as a result.", "The integral of the spin density's size, which is 0.88 μB per atom, changes by −0.41% when squeezed and by +0.39% when stretched, so d ln m/d ln V is 0.20.", "Its elastic constants didn't settle whether the structure is mechanically stable, and these results are for it with its symmetry kept."]}, "run_times": {"this_property": ["r²SCAN relaxation in a fixed cell, 9 runs (40 atoms, 108 k-points, spin-polarised): from 2.6 min (4 steps) to 5.8 min (6 steps) on 16 vCPUs, summing to 40 min."]}}